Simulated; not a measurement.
{"film": "amorphous In–Ga–Zn oxide (In:Ga:Zn = 1:1:4)", "defect": "an oxygen vacancy", "series": "Oxygen vacancies in amorphous In–Ga–Zn oxide (In:Ga:Zn = 1:1:4), from site to site", "method": "Plane-wave PAW DFT in our DFT code, at the one k-point (¼, ¼, ¼) and at the film's own fixed lattice. r²SCAN found the structures, with the middle of a smooth cutoff at 330 eV in the searches and then at 540 eV. HSE06, DD-PBE0 and HISS are single points at those structures, at 510 eV. DD-PBE0 has 1/ε∞ = 0.272 of exact exchange, by the film's calculated ε∞, and HISS is a double range-separated hybrid. An even number of electrons was relaxed without spin, and then tested for a lower magnetic state in r²SCAN, but in the hybrids only at saddles with a narrow gap. \"HSE06, relaxed\" is no single point, but has each structure converged again in HSE06. At each charge DFT relaxed starting structures about the site, and for a full shell that stayed there a learned potential proposed more. The lowest form at the site was taken, which needn't be the lowest in the cell. Where hops were searched, it then settled, step by step, into any lower minimum that it reaches with its electrons kept, either over less than 0.2 eV or, if that minimum is no hop away, by a way no higher than its lowest hop. Values are for the settled form unless they say otherwise. A vacancy lies at that O site of the perfect film which is left over when all O are matched to those by the least movement, so it can move while trapped electrons stay on some of the same metals. An ionised one often settles at another site, and its main level then includes that move. Annealing, which wasn't done, would let an ionised one find lower sites and the glass close up further about it, and so raise its levels. A formation energy has the Fermi level at the conduction edge, counts O from ½O₂ and H from ½H₂ at rest, and has Kumagai and Oba's correction for a charge's images. A level (q/q′) is the Fermi level at which those charges tie. Levels are counted from the same method's conduction edge in the perfect cell, with its atoms at rest, so a negative one is in the gap and a positive one in the band. That edge is at Γ, from a 2×2×2 mesh. Electrons that spread over more than a quarter of the atoms are the band's, and give no value. Atoms' shares and charges, lengths and harmonic wavenumbers are r²SCAN's. A free energy adds the ideal gas and three modes for each atom that comes or goes, and no other change in the film's vibrations or edges. To see whether the glass itself had relaxed, each full shell's form was undone, with any missing O put back in the best of up to 25 holes. A form one hop away wasn't, and may include such a gain. It's the end of one of the lowest few hops, and others may end lower. In, Ga and Zn count as bonded to O within 2.65, 2.35 and 2.5 Å, and to H within 2.45, 2.2 and 2.25. A bond to O is broken or made if it passes that by 0.15 Å on both sides. Coordinates are in Å from the O, the vacant site, the H or the middle of two H.", "film's_making": "The film is modelled by 6 cubic, periodic and stoichiometric cells of 156 atoms, with no surface and no hydrogen of their own. A learned potential cooled each from a melt, at 10 K/ps from 1,900 to 700 K, at no pressure. 2 more of this film's cells were dropped for beginning to crystallise. r²SCAN relaxed the cells to zero pressure, though a cube keeps a shear stress of about 1 GPa, and aged them: it put a vacancy (neutral, and +2) or a proton at each O, or a hydride beside each metal atom, relaxed, undid that and relaxed again, and kept any form that was over 0.04 eV lower with no O–O or metal–metal bond. A wider search can still find lower ones. A sputtered or ALD film isn't made so, and its structure may differ.", "known_errors": "At 34 sites r²SCAN's search was repeated with twice the effort and another seed. Of their 60 forms, 49 kept their energy within 0.05 eV. Seven came out lower, by up to 0.4 eV (about 30% of r²SCAN's gap), and four higher, by up to 0.75. Forms in five compositions were relaxed again in cells eight times as large, in r²SCAN at the lower cutoff and with no new search. Some bare vacancies then gave their electrons to the band, and fell by 0.4 to 1.5 eV (30% of r²SCAN's gap or more), so the small cell can hold forms that a film wouldn't. They were all three neutral ones whose filled level lay within 0.3 eV of the conduction edge, three of 13 from there to 0.7, and seven of nine at +1 within 0.6, but none of 13 deeper forms. With electrons kept at the defect, 39 levels moved by 0.05 eV (root mean square; 4% of that gap), and 81 formation energies by 0.06, but 20 others, in which more than five atoms move over 0.5 Å, by 0.18 (15%). At the same structures, 16 r²SCAN levels differed in VASP by 0.04 eV, and 40 formation energies by 0.07 (root mean squares; 3 and 5% of the gap). From each method's conduction edge, 29 levels lay on average 0.57 eV higher in r²SCAN than in the RPA with G₀W₀'s edge, and 0.40 higher in HSE06 (19 and 14% of G₀W₀'s gap). DD-PBE0's and HISS's differed from the RPA's by 2 and 5% of it (root mean squares), though their gaps are 17% wider. Where the ionised vacancy barely stays at its site, how far it settles depends on the search. ", "lab_check": "We found no measured thermodynamic level or formation energy of this defect in an amorphous film, so those and their trends with composition are unchecked. In crystalline ZnO, each method makes the vacancy deep, with no stable +1 charge, as is observed. Its filled level's depth there was 32% (1.0 eV) less than its absorption peak's energy in HSE06, which misses our bar of 0.8 eV, and 9 to 11% less in DD-PBE0 and HISS. With no bar set, 53 neutral vacancies' filled levels in amorphous InGaZnO₄ were compared with the mean optical depths of states in two sorts of transistor, which were put down to vacancies only by comparison with DFT. On average HSE06's were 17 and 31% too shallow, DD-PBE0's 36 and 13% too deep, and HISS's within 15%. HSE06's gap of amorphous InGaZnO₄ is 21% under measured ones, and DD-PBE0's and HISS's are 8 to 9% over.", "cell": {"atoms": "In12 Ga12 Zn48 O84", "side_Å": 12.49, "film's_density_g/cm³": 5.7}, "site": "cell 1, site 80 (InGaZn), an O that was chosen at random, apart from its cell's others", "that_O_in_the_perfect_film": {"its_metals_(and_how_many_O_each_has)": "Ga at 1.88 Å (5 O), Zn at 1.93 Å (4 O), In at 2.06 Å (5 O)", "Bader_charge_e": -1.28, "electron's_potential_energy_over_the_mean_at_O_eV": 0.28, "atoms_within_3.5_Å_xyz": "O 0.00 0.00 0.00; Ga 0.26 -1.83 0.34; Zn 0.93 0.44 -1.63; In -0.96 0.77 1.65; O -0.80 -1.47 2.11; O 0.43 -2.17 -1.56; O 1.87 -1.87 1.29; O 2.01 1.71 1.50; O 1.43 2.36 -1.30; O -0.33 0.28 -3.13; O -1.34 2.77 0.98; Zn -0.29 3.16 -0.68; Zn 2.70 -0.12 1.80; O -2.98 0.13 1.55"}, "cell's_gap_eV": {"r²SCAN": 1.2, "HSE06": 2.38, "DD-PBE0": 3.29, "HISS": 3.28, "HSE06, relaxed": 2.43}, "calculated_static_permittivity_in_the_correction": 12.2, "charges": [{"charge": "+2", "starting_structures": "27, of which 1 went to another place or bonding", "film's_change": {"furthest_move": "Zn by 1.26 Å", "move_over_0.5_Å": "1 Zn and 5 O", "bonds_broken": "2 In–O and 4 Zn–O", "bonds_made": "1 In–O, 1 Ga–O and 4 Zn–O"}, "atoms_within_3.5_Å_xyz": "O -0.06 -1.10 -1.35; Ga 0.43 -1.83 0.23; In -0.76 0.90 1.77; O -0.32 -1.19 1.80; Zn 0.96 0.48 -2.00; O 1.51 1.57 1.34; O 2.25 -1.59 0.45; O 1.36 2.30 -1.41; O -2.75 0.05 1.51; O -1.35 2.73 0.93; Zn 2.79 -0.11 1.66; Zn -0.32 3.16 -0.75", "formation_energy_eV": {"r²SCAN": 3.12, "HSE06": 3.37, "DD-PBE0": 4.2, "HISS": 4.55, "HSE06, relaxed": 3.39}, "of_which_the_images'_correction_in_r²SCAN_eV": 0.36, "a_lower_form_one_hop_away": {"hop": "the vacancy moves", "barrier_in_r²SCAN_eV": 0.57, "formation_energy_eV": {"r²SCAN": 2.93, "HSE06": 3.22, "DD-PBE0": 4.03, "HISS": 4.16, "HSE06, relaxed": 3.26}, "notes": ["This site's list of hops leaves it out, as its search keeps only one for each place and each highest saddle.", "As an exception, this one was undone too, in r²SCAN at the lower cutoff, which showed no gain of the film's own of over 0.05 eV."]}}, {"charge": "+1", "starting_structures": "3, of which 3 gave electrons to the conduction band", "no_form": "r²SCAN found none here, and the hybrids weren't tried."}, {"charge": "0", "starting_structures": "25", "trapped_electrons": {"of_the_highest_filled_level": "In with 4 O has 24% (and gains 0.71 e), Zn with 4 O has 5% (and gains 0.08 e)", "closest_of_those_metals": "In–Zn at 3.69 Å, against 3.80 in the perfect film"}, "film's_change": {"furthest_move": "O by 0.62 Å", "move_over_0.5_Å": "1 O", "bonds_broken": "1 Zn–O", "bonds_made": "1 Zn–O"}, "atoms_within_3.5_Å_xyz": "In -0.86 0.80 1.52; Zn 0.94 0.41 -1.69; Ga 0.25 -1.95 0.43; O 0.45 -1.58 -1.38; O -0.77 -1.56 2.03; O 1.40 2.28 -1.27; O 1.88 -1.91 1.29; O 2.08 1.69 1.51; O -0.33 0.35 -3.16; Zn -0.31 3.15 -0.66; Zn 2.74 -0.15 1.81; O -2.92 0.12 1.54; O -1.41 2.86 0.97", "trapped_electrons'_Kohn–Sham_level_eV": {"r²SCAN": -0.08, "HSE06": -0.47, "DD-PBE0": -1.2, "HISS": -0.72, "HSE06, relaxed": -0.71}, "formation_energy_eV": {"r²SCAN": 3.75, "HSE06": 3.6, "DD-PBE0": 3.69, "HISS": 4.13, "HSE06, relaxed": 3.58}, "a_lower_form_one_hop_away": {"hop": "the vacancy moves", "barrier_in_r²SCAN_eV": 1.38, "formation_energy_eV": {"r²SCAN": 3.51, "HSE06": 3.33, "DD-PBE0": 3.38, "HISS": 3.73, "HSE06, relaxed": 3.33}}}], "level_(+2/0)_from_the_conduction_edge_eV": {"r²SCAN": 0.31, "HSE06": 0.12, "DD-PBE0": -0.26, "HISS": -0.21, "HSE06, relaxed": 0.1}, "that_level_with_the_lower_forms_one_hop_away_eV": {"r²SCAN": 0.29, "HSE06": 0.06, "DD-PBE0": -0.33, "HISS": -0.22, "HSE06, relaxed": 0.03}, "stable_charge_at_the_conduction_edge,_before_any_hop": {"r²SCAN": "+2", "HSE06": "+2", "DD-PBE0": "0", "HISS": "0", "HSE06, relaxed": "+2"}, "those_methods_agree_on_it": false, "notes": ["At charge +2, the film doesn't go back once the defect is undone, but in r²SCAN stays 0.25 eV over where it began.", "At charge 0, in r²SCAN, the highest filled level lies over the conduction edge or within 0.3 eV of it, so in a larger cell the band may take its electrons."], "note_on_the_runs": "A run of rough relaxations has up to four, with the time of all and the steps of the longest.", "run_times": ["rough r²SCAN relaxations of a search, in our DFT code, 26 runs (155 to 156 atoms): 53 to 535 s each on 8 vCPUs (AMD EPYC, Intel Xeon).", "relaxations with a learned potential, and not DFT, 2 runs (155 atoms): 5 s each on one shared H100.", "r²SCAN relaxation and single point, in our DFT code, 4 runs (155 to 156 atoms): 180 to 276 s each on 8 vCPUs (AMD EPYC).", "single points in HSE06, DD-PBE0, HISS, with the search for lower states, in our DFT code, 3 runs (155 to 156 atoms): 35 to 49 s each on one H200.", "HSE06 relaxation and single point, in our DFT code, 3 runs (155 to 156 atoms): 19 to 39 s each on one H200.", "the molecule O₂ in each method, in our DFT code (2 atoms): 50 s on one H200.", "r²SCAN force constants by finite differences, in our DFT code (156 atoms): 210 s on 8 vCPUs (AMD EPYC).", "r²SCAN saddle search and single point, in our DFT code (155 atoms): 239 s on 8 vCPUs (AMD EPYC).", "single points in HSE06, DD-PBE0, HISS, with the search for lower states, in our DFT code (155 atoms): 43 s on one H100.", "HSE06 relaxation and single point, in our DFT code (155 atoms): 26 s on one H100.", "rough r²SCAN relaxations of a search, in our DFT code, 8 runs (156 atoms): 79 to 1,114 s each on 4 vCPUs (AMD EPYC, Intel Xeon).", "rough r²SCAN relaxations of a search, in our DFT code (156 atoms): 11 s on one H200.", "r²SCAN relaxation and single point, in our DFT code (156 atoms): 15 s on one H200.", "single points in r²SCAN, HSE06, DD-PBE0, HISS, with the search for lower states, in our DFT code (156 atoms): 98 s on one H200.", "single points in HSE06, with the search for lower states, in our DFT code (156 atoms): 32 s on one H200."]}